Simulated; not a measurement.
{"formula": "HfNI", "space_group": "Pmmn", "property": "relaxed structure and formation energy", "method": {"name": "r²SCAN+rVV10", "program": "our DFT code", "known_error": "On layered crystals in our tests, it missed measured formation enthalpies by 0.08 eV per atom and volumes by 1.9% on average. Its competing phases and elements may have used any of our builds. Put on one zero, their energies agreed within 0.13 meV per atom in nine of ten, but about one magnetic run in fifty ended in another state."}, "notes": ["The values with spin–orbit coupling rest on a further run, with no atom moved. All the others leave it out. In our tests on six compounds, our DFT code and VASP differed by 0.01 eV per atom on average in the coupling's effect on the formation energy.", "The hull is built from a list of measured and predicted phases of these elements, in the same method. Most of those were relaxed by a learned potential and then loosely by DFT, which in a few left the potential's cell as it was.", "In our tests the cohesive energies of 22 transition metals missed by 0.4 eV per atom on average, and a compound carries its elements' errors in proportion.", "The formation energy is relative to hcp Hf, N₂ molecules and solid I₂.", "The gap in r²SCAN+rVV10 is typically 20 to 30% too narrow, by our tests."], "caution": "Some of these results are doubtful; see the notes after them.", "structure": {"origin_choice": 2, "cell": {"a": 3.699, "b": 4.093, "c": 9.407}, "sites": [["Hf", "2a", 0.25, 0.25, 0.0886], ["N", "2b", 0.25, 0.75, 0.0273], ["I", "2b", 0.25, 0.75, 0.6688]], "relaxed_in": "r²SCAN+rVV10", "before_relaxation": {"source": "a calculated one from the Open Quantum Materials Database", "space_group": "Pmmn", "origin_choice": 2, "cell": {"a": 3.703, "b": 4.116, "c": 10.205}, "sites": [["Hf", "2a", 0.25, 0.25, 0.081], ["N", "2b", 0.25, 0.75, 0.0253], ["I", "2b", 0.25, 0.75, 0.6942]]}}, "values": {"formation_energy_eV_per_atom": -1.68, "energy_above_hull_meV_per_atom": 0, "cohesive_energy_eV_per_atom": 5.99, "band_gap_eV": 2.06, "gap_is_direct": true, "least_direct_gap_eV": 2.06, "density_g_per_cm3": 7.45, "volume_Å3_per_atom": 23.74, "magnetic_order": "none", "formation_energy_with_spin_orbit_eV_per_atom": -1.67, "band_gap_with_spin_orbit_eV": 1.96, "least_direct_gap_with_spin_orbit_eV": 1.96, "dimensions_of_bonding": 2, "is_polar": false, "nearest_neighbours_Å": {"Hf–N": 2.13, "Hf–I": 2.94}, "neighbours": {"Hf": "4 N (2 at 2.13 and 2 at 2.15 Å) and 2 I at 2.94 Å", "N": "4 Hf (2 at 2.13 and 2 at 2.15 Å)", "I": "2 Hf at 2.94 Å (78° apart)"}, "shortest_distances_of_other_pairs_Å": {"Hf–Hf": 3.22}, "lowest_mixture_of_other_formulas": [{"formula": "Hf3N4", "space_group": "Pnma", "share_of_atoms": 0.583, "formation_energy_eV_per_atom": -1.947, "structure_is_from": "the Materials Project"}, {"formula": "HfI4", "space_group": "C2/c", "share_of_atoms": 0.417, "formation_energy_eV_per_atom": -1.024, "structure_is_from": "the Materials Project"}], "energy_above_that_mixture_meV_per_atom": -118}, "notes_on_the_results": {"notes": ["DFT reaches this structure both by itself and after a learned potential has taken the relaxation's first steps. No distortion of lower symmetry was looked for, except any that an order of spins or orbitals brings, so the crystal may be unstable against one.", "Through its 4 N and 2 I, Hf shares edges with 6 Hf, and corners with 2 Hf (Hf–N–Hf 149°).", "The strongest bonds, judged by their lengths, form layers, and the shortest contact between those is I–I at 4.21 Å.", "Learned potentials relaxed some other structures of this formula and put them higher, and DFT didn't calculate them, so one may still be lower. The nearest is in space group R-3m, and is estimated to lie about 45 meV per atom higher.", "The relaxed crystal is itself among the listed phases, one built by analogy with a form of ZrNI.", "No moments survive from a start with parallel spins.", "The band gap is direct, at Γ."]}, "run_times": {"relaxation_and_ground_state": ["The learned potential PET-MAD, first guess at the structure, which DFT may not use (6 atoms): 15 s on 4 vCPUs (AMD EPYC).", "Our DFT code, r²SCAN+rVV10 single point, 3 runs (6 atoms): from 9 s (48 k-points) to 16 s (60 k-points, spin-polarised) on 4 vCPUs (Intel Xeon), summing to 40 s.", "Our DFT code, r²SCAN+rVV10 relaxation, 3 runs (6 atoms): from 14 s (40 k-points, 5 steps) to 18 s (60 k-points, 7 steps) on 4 vCPUs (Intel Xeon), summing to 46 s.", "Our DFT code, r²SCAN+rVV10 relaxation (6 atoms, 240 k-points, 4 steps): 9 s on 16 vCPUs (Intel Xeon).", "Our DFT code, r²SCAN+rVV10 single point with band energies, 2 runs (6 atoms, 60 k-points): 9 s (bands at 4 k-points) and 11 s (bands at 102 k-points) on 4 vCPUs (Intel Xeon).", "Our DFT code, r²SCAN+rVV10+SOC single point with band energies (6 atoms, 48 k-points, bands at 13 k-points): 16 s on 4 vCPUs (Intel Xeon).", "Together these used 12 vCPU-minutes."]}}